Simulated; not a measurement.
{"formula": "Cs2MnAuS4", "space_group": "Amm2", "property": "magnetic ground state among collinear orders", "method": {"name": "r²SCAN+rVV10", "program": "dft", "known_error": "On insulators without a U in our tests, it told rightly whether a magnet has a net moment or is an antiferromagnet in 124 of 135, missed measured ordered moments by 0.4 μB on average, and gave an order to 9 of 22 that really have none. Its competing phases and elements may have used any of our builds. Put on one zero, their energies agreed within 0.13 meV per atom in nine of ten, but about one magnetic run in fifty ended in another state."}, "notes": ["The moments are spins alone, and a site's is that within a sphere whose radius is about 0.4 of its atom's shortest bond.", "The values with spin–orbit coupling rest on a further run, with no atom moved and the spins started along c. All the others leave it out.", "Without a U, the gap in r²SCAN+rVV10 of a compound with moments on an open d shell can be several times too narrow."], "caution": "Some of these results are doubtful; see the notes after them.", "values": {"magnetic_order": "antiferromagnetic", "kind_of_order_is_decided_in_this_method": true, "net_moment_μB_per_formula_unit": 0.0, "site_moments_μB": {"Mn": [3.55, -3.55]}, "with_spin_orbit": {"sizes_of_spin_moments_μB": {"Mn": 3.55}}, "without_it_on_the_same_k_points": {"sizes_of_spin_moments_μB": {"Mn": 3.55}}, "list_of_orders": [{"order": "the ground state's order (spins opposed in none of the Mn–Mn pairs at 5.97 Å, all at 6.83 Å and all at 7.78 Å)", "energy_meV_per_magnetic_atom": -10.7}, {"order": "spins opposed in none of the Mn–Mn pairs at 5.97 Å, all at 6.83 Å and none at 7.78 Å", "energy_meV_per_magnetic_atom": -10.5}, {"order": "spins opposed in all of the Mn–Mn pairs at 5.97 Å, all at 6.83 Å and half at 7.78 Å", "energy_meV_per_magnetic_atom": -10.3}, {"order": "spins opposed in all of the Mn–Mn pairs at 5.97 Å, none at 6.83 Å and half at 7.78 Å", "energy_meV_per_magnetic_atom": -0.2}, {"order": "parallel spins", "energy_meV_per_magnetic_atom": 0}]}, "structure": {"cell": {"a": 6.832, "b": 5.967, "c": 14.363}, "sites": [["Cs", "2a", 0, 0, 0], ["Cs", "2b", 0.5, 0, 0.358], ["Mn", "2a", 0, 0, 0.6836], ["Au", "2b", 0.5, 0, 0.6797], ["S", "4c", 0.2405, 0, 0.5715], ["S", "4c", 0.2465, 0, 0.7915]], "relaxed_in": "r²SCAN+rVV10", "starting_structure": "a calculated one from the Open Quantum Materials Database"}, "ground_state": {"method": "r²SCAN+rVV10", "program": "dft", "energy_above_hull_meV_per_atom": 85}, "notes_on_the_results": {"notes": ["By their coarse meshes of k-points, the list's energies can be several meV off.", "Spins are parallel out to 5.97 Å, and opposed in all of the Mn–Mn pairs at 6.83 Å and in all at 7.78 Å. The spins form alternating (102) layers, 4.9 Å apart.", "This is the lowest state found from six collinear starts. The list's distances and energies, per Mn, are from rougher runs with fewer k-points, on the structure relaxed from parallel spins. With the two compared states relaxed and with the full k-points, this state lies 10.5 meV per Mn below parallel spins. The list leaves out further states, from −0.1 up."]}}